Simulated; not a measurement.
{"formula": "YbAuIn", "space_group": "P-62m", "property": "Bader charges", "method": {"name": "r²SCAN, with Bader's analysis of the density", "program": "our DFT code", "known_error": "In our tests on over 100 crystals, our DFT code's and VASP's mean charges of an element differed by 0.01 e in the median, and by about 0.3 e at most, in perchlorates, where our DFT code's match a calculation with all the electrons."}, "notes": ["Sites are numbered by element in the order of the structure's list, and are given only where an element's atoms differ by 0.05 e or more.", "A Bader charge is not an oxidation state: in a salt it's usually smaller, and in an alloy it also counts how the atoms share the space.", "Our own script averages the atoms' charges, and gives any maximum of the density on a bond between two like atoms of a non-metal or metalloid to those atoms.", "Electrons between the atoms, as in an electride, count as an atom's unless the density has a maximum there.", "The values leave out spin–orbit coupling.", "The remaining notes are on the crystal's structure and ground state.", "r²SCAN binds trivalent Yb too weakly, by about 0.6 eV for each Yb atom beyond its usual error, and divalent YbCl₂ by 0.4, in our tests against measurement. It also puts Yb's filled 4f levels too high, which narrows the gap of a compound of divalent Yb or closes it."], "caution": "The crystal's structure or ground state is in some doubt; see the notes after the results.", "structure": {"cell": {"a": 7.733, "c": 3.998}, "sites": [["Yb", "3f", 0.4061, 0, 0], ["Au", "1a", 0, 0, 0], ["Au", "2d", "1/3", "2/3", 0.5], ["In", "3g", 0.7397, 0, 0.5]], "relaxed_in": "r²SCAN", "starting_structure": "a measured one from the Crystallography Open Database"}, "values": {"mean_charges_e": {"Yb": 1.42, "Au": -1.46, "In": 0.03}, "charges_of_unlike_sites_e": {"Au1": -1.34, "Au2": -1.52}, "mean_basin_volumes_Å3": {"Yb": 16.8, "Au": 28.6, "In": 23.5}}, "ground_state": {"method": "r²SCAN", "program": "our DFT code", "energy_above_hull_meV_per_atom": 0, "magnetic_order": "none"}, "notes_on_the_results": {"notes": ["The remaining notes are on the crystal's structure and ground state.", "Learned potentials relaxed some other structures of this formula and put them higher, and DFT didn't calculate them, so one may still be lower.", "Spin–orbit coupling takes the ground state's density of states at the Fermi level from 0.95 to 1.69 per eV per atom. So large a change may come from a sharp peak, and is then unreliable."]}, "run_times": {"this_property": ["Our DFT code, r²SCAN single point with Bader charges (9 atoms, 637 k-points): 70 s on 4 vCPUs (AMD EPYC)."]}}